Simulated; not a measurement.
{"formula": "Ta2Se3", "space_group": "P2_1/m", "property": "phonon-limited electrical resistivity", "method": {"name": "An attempt at harmonic phonons and their coupling to the electrons by linear response in PBEsol, with spin–orbit coupling, and then at the Boltzmann equation, whose result our own script scales to the converged plasma energy", "program": "dft"}, "notes": ["The second relaxation has no spin–orbit coupling.", "It's in PBEsol since we don't run r²SCAN's linear response with spin–orbit coupling.", "The remaining notes are on the crystal's structure and ground state.", "A real form can lie above another if it is made at high pressure or temperature. DFT can also misrank two forms, as r²SCAN puts rutile above anatase, and hcp Co above bcc."], "caution": "Some of these results are doubtful; see the notes after them.", "values": {"resistivity_300K_microohm_cm": null}, "structure": {"cell": {"a": 6.608, "b": 3.427, "c": 9.282, "beta": 104.54}, "sites": [["Ta", "2e", 0.1141, 0.25, 0.1331], ["Ta", "2e", 0.3245, 0.25, 0.5008], ["Se", "2e", 0.5251, 0.25, 0.2953], ["Se", "2e", 0.729, 0.25, 0.0125], ["Se", "2e", 0.9666, 0.25, 0.6579]], "relaxed_in": "r²SCAN", "starting_structure": "a calculated one from the Materials Project"}, "ground_state": {"method": "r²SCAN", "program": "dft", "energy_above_hull_meV_per_atom": 19, "magnetic_order": "none"}, "notes_on_the_results": {"notes": ["No value is given. Its phonons are real at the calculated wavevectors but come out imaginary between them, as they do in a crystal that is nearly unstable, or on a mesh that is too coarse. There were 2 runs, in which the phonons' mesh, the k-points and the Fermi surface's mesh stood for supercells of the following widths. At 11, 34 and 91 Å, some phonons came out imaginary between the calculated wavevectors, and λ was 0.91. At 13, 27 and 107 Å, some phonons came out imaginary between the calculated wavevectors, and λ was 0.94. No larger mesh was tried, by our limits on a calculation's memory and time.", "The run's numbers follow all the same. They may be far off.", "The DFT code relaxed the crystal again in PBEsol, where its volume is 4.9% smaller. Linear response gave its harmonic phonons and their coupling to the electrons, with spin–orbit coupling, on a mesh that stands for a supercell 13 Å wide. The electrons' smearing of 0.4 eV, with which the phonons were calculated, can hide a weak charge-density wave. For the sums over the Fermi surface, the phonons and their coupling were interpolated onto a much denser mesh.", "By the Boltzmann equation, phonons give a perfect crystal 259 μΩ cm at 300 K, as the inverse of its mean conductivity. Its principal values are 143 along b, 349 at 43° to c and 575 at 29° to a.", "Carriers, in PBEsol: a plasma energy of 1.91 eV, 0.37 states per eV per atom at the Fermi level, and a root mean square speed of 0.27 × 10⁶ m/s. The plasma energy is a root mean square over directions. Its principal values are 1.31 at 32° to a, 1.58 at 46° to c and 2.58 along b.", "Scattering: λ = 0.94, and λ_tr = 1.11 with each collision counted by how much it turns the current. Half of λ_tr comes from phonons under 5.1 meV. The lifetime, by Drude's formula, is 5.21 fs.", "In μΩ cm, the resistivity is 1207 λ_tr over the square of the plasma energy in eV, times 0.99 for how fully 300 K excites the phonons, and times 0.71 for the rest: the current favours the states that scatter least, and the bands change within kT of the Fermi level. With only the temperature and the phonons' excitation changed, as in Ziman's formula, it rises by 0.342% per K at 300 K, and falls to 57.9 μΩ cm at 77 K, where that formula errs high. Half of the resistivity at 77 K comes from phonons under 4.8 meV.", "The mean free path, weighted by the current, is 1.95 nm. That is so short that a real crystal's resistivity would begin to saturate, below this value. A square wire 8 nm wide along b, the best of three directions at right angles, would have 159 μΩ cm, if its walls scatter every electron diffusely. Wires in other directions may differ: in our two tests on cubic metals, they gave up to 7% more in NiAl, and about twice as much in ReO₃.", "By Drude's formula, the resistivity is scaled from the plasma energy on the Fermi surface's mesh to the converged one. The mean free path isn't scaled, and its change with the mesh isn't given. With an eighth of the points on the mesh for the Fermi surface, the resistivity comes out 2% lower, and changes by up to 2% along single directions, and the wire's differs by 2%. The full mesh's density of states is within 3% of the converged one. These numbers are from the run at 13, 27 and 107 Å. At q = (0, 0, 0.5), q = (0, 0.5, 0.5), q = (0.5, 0, −0.5) and q = (0.5, 0.5, −0.5) in the reciprocal axes of the cell that is given, where a distortion would double the primitive cell, the phonons are merely interpolated, so an instability there could be missed. The usual correction of the interpolated phonons, from a finer mesh of k-points, couldn't be had, so they are interpolated plainly, which can put λ a fifth or more off.", "The remaining notes are on the crystal's structure and ground state.", "Another structure of this formula, one built by analogy with a form of Nb₂Te₃, in space group C2/m, lies 6 meV per atom below the crystal."], "on_the_method": {"known_error": "In our tests on 16 heavy metals it gave 0.6 to 1.3 times the measured resistivities, and typically 0.85 times. Those runs had passed the checks that this one failed."}}, "run_times": {"this_property": ["PBEsol single point, 2 runs (10 atoms): 7 s (48 k-points) and 29 s (480 k-points) on 4 vCPUs (AMD EPYC).", "PBEsol relaxation (10 atoms, 180 k-points, 7 steps): 14 s on 16 vCPUs (AMD EPYC).", "PBEsol+SOC DFPT electron–phonon coupling with its ground state, Boltzmann resistivity and Eliashberg equations, 2 runs (10 atoms): 3.4 h (96 k-points, 12-point q-mesh, 6,144-point fine k- and q-mesh) and 6.8 h (216 k-points, 8-point q-mesh, 4,096-point fine k- and q-mesh) on 60 vCPUs (Intel Xeon).", "Together these used 611 vCPU-hours."]}}